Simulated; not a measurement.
{"formula": "Ca2CrVO6", "space_group": "P2_1/c", "property": "refractive index and optical absorption", "method": {"name": "r²SCAN+U by independent particles, moved to HSE06's gap, without excitons, local fields, phonons or spin–orbit coupling", "program": "dft", "known_error": "We have no test on magnets, and in our tests on 54 other crystals with direct gaps over 1.2 eV, it missed the refractive index measured below the gap by 3% on average."}, "notes": ["In a magnet one shift for all transitions is crude, and those within an ion's own shell, which colour many such crystals, are missing.", "The onsets share the error of HSE06's gap. In our tests on 44 magnetic insulators of 3d metals, HSE06 missed the measured gap, mostly an edge of absorption, by 0.7 eV on average, and was usually too wide.", "Coordinates of k are in the reciprocal axes of the conventional cell.", "The remaining notes are on the crystal's structure and ground state.", "In our tests on oxides, the gap in r²SCAN with a U missed measured ones by 0.5 eV on average, and was about as often too wide as too narrow.", "r²SCAN+U can choose the wrong magnetic order, or give one to a crystal that really has none."], "values": {"refractive_index_at_long_wavelengths": 2.55, "electronic_permittivity": 6.5, "refractive_index_at_589_nm": 2.93, "refractive_index_at_589_nm_by_polarisation": {"along a": 2.9, "along b": 2.92, "perpendicular to the ab plane": 2.96}, "birefringence_at_long_wavelengths": 0.034, "birefringence_at_589_nm": 0.061, "abbe_number": null, "onset_of_direct_absorption_at_1_per_μm_eV": 2.43, "onset_above_band_gap_eV": 0.42, "onset_of_direct_absorption_at_10_per_μm_eV": 2.64, "direct_absorption_at_589_nm_per_μm": 0, "efficiency_of_an_ideal_solar_cell_0.5_μm_thick_by_direct_absorption_percent": 11.5}, "structure": {"cell": {"a": 5.29, "b": 5.354, "c": 9.18, "beta": 125.14}, "sites": [["Ca", "4e", 0.2569, 0.0397, 0.7495], ["Cr", "2a", 0, 0, 0], ["V", "2d", 0.5, 0, 0.5], ["O", "4e", 0.1872, 0.014, 0.2559], ["O", "4e", 0.2522, 0.7057, 0.0352], ["O", "4e", 0.332, 0.2174, 0.0364]], "relaxed_in": "r²SCAN+U (U = 1 eV on Cr and 1 eV on V)", "starting_structure": "a calculated one from the Alexandria database"}, "ground_state": {"method": "r²SCAN+U", "program": "dft", "energy_above_hull_meV_per_atom": 41, "magnetic_order": "antiferromagnetic"}, "notes_on_the_results": {"notes": ["Every transition is moved up by 1.05 eV, which makes the least direct gap 2.22 eV, as in HSE06. The band gap in HSE06 is 2.02 eV, and without phonons nothing is absorbed between the two.", "The transition across r²SCAN+U's least direct gap, at the zone-boundary point k = (0.5, 0.5, −0.5), is forbidden or nearly so: its Kane energy 2|p|²/m is under 0.01 eV. The first transition at that point whose mean Kane energy is 1 eV or more lies 1.60 eV higher.", "Some polarisation reaches 1 per μm at 2.40 eV, and at 2.56 eV all of them do, a spread of 0.16 eV. The first polarisation lies at 50° from a and the last at 4° from c, 72° apart.", "Up to 9 eV, the mean ε₂, smoothed, has peaks of 13 at 2.8 eV, 9.3 at 4.4 eV, 4.4 at 6.8 eV and 4.4 at 8.1 eV.", "The mean index rises by 0.7901 from 656 to 486 nm, for an Abbe number of 2.4, which doesn't count, since the crystal absorbs at or near those wavelengths.", "Sunlight (AM1.5G) offers 14.2 mA/cm² above the band gap of 2.02 eV, of which a film 500 nm thick on a mirror, with no reflection at its front, absorbs 7.3 by direct transitions. With only the radiative loss of a perfect absorber with that gap, a film's efficiency would be 11.5%."]}, "run_times": {"this_property": ["HSE06 single point with band energies (20 atoms, 36 k-points, bands at 8 k-points, spin-polarised): 95 s on 16 vCPUs (AMD EPYC).", "r²SCAN+U single point with independent-particle optics, 2 runs (20 atoms, 200 k-points, spin-polarised): 1.7 min (1 k-point for the optics, 65 empty bands) and 28 min (91 empty bands) on 16 vCPUs (AMD EPYC).", "Together these used 8.2 vCPU-hours."]}}